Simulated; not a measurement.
{"formula": "Ca2NiCoSi4O12", "space_group": "C2", "property": "orbital make-up of the electronic states", "method": {"name": "r²SCAN+U (U = 2.4 eV on Ni and 2.3 eV on Co), with Löwdin's projections of the states", "program": "our DFT code", "known_error": "In our tests on eleven compounds of Cr to Ni, VASP's U, which acts on other orbitals than our DFT code's, gave the d states 1 to 9 points more of the valence edge, in one made the lowest empty state another band's, and moved the d states' centre up by up to 0.4 eV and the anion's p down by up to 0.6 in the five where those were compared, while another choice of orbitals often changes a share by 10 to 60% of itself."}, "notes": ["Our DFT code projects the states on free atoms' orbitals, made orthogonal by Löwdin's method, and our own script averages over energy, so counts and shares are approximate.", "A shell's centre is the mean energy of the middle 80% of its filled states, over all its element's atoms, and its marks are the means around their 10% and 90% points. Its count includes its share of the bonds, so a formally empty shell has one too.", "What a shell has below the lowest energy that is counted, as in the 2s bands of N, O and F, is left out, so its count can be short.", "Energies are from the valence-band top, and states are counted down to −12 eV. A shell may have gaps between its marks, so its centre is a mean and needn't be a level. Weight in a distant band can pull a mark far out, and the centre too.", "The U lowers the filled states of the shell that it acts on and raises the empty ones, so these figures depend on its size.", "The shares of the highest filled and the lowest empty state are means over any states that are degenerate with them. Those within 0.3 eV can differ, since a flatter band nearby can outweigh that state.", "The rest of the states lies in shells that aren't named, such as most elements' outer s, or in no orbital, as between the atoms. Most metals' empty p shells aren't projected on, so their neighbours' counts and shares take in part of that weight.", "The empty d shell of Ca is projected on for the shares, and not for the counts.", "The d shell of Ca is wide enough to take in part of the neighbours' states, so its weight in the filled states can be too high.", "The remaining notes are on the crystal's structure and ground state.", "In our tests on oxides, the gap in r²SCAN with a U missed measured ones by 0.5 eV on average, and was about as often too wide as too narrow.", "r²SCAN+U can choose the wrong magnetic order, or give one to a crystal that really has none."], "caution": "The crystal's structure or ground state is in some doubt; see the notes after the results.", "values": {"filled_shells": {"Ni 3d": {"electrons_per_atom": 8.2, "centre_eV": -2.63, "lower_mark_eV": -5.4, "upper_mark_eV": -1.1}, "Co 3d": {"electrons_per_atom": 7.2, "centre_eV": -2.14, "lower_mark_eV": -5.2, "upper_mark_eV": -0.1}, "Si 3p": {"electrons_per_atom": 0.9, "centre_eV": -5.52, "lower_mark_eV": -8.1, "upper_mark_eV": -2.5}, "O 2p": {"electrons_per_atom": 5.2, "centre_eV": -3.75, "lower_mark_eV": -7.0, "upper_mark_eV": -1.4}}, "shares_within_0.3_eV_of_the_valence_band_top_percent": {"Co 3d": 79, "O 2p": 18, "Ni 3d": 1, "Si 3p": 1, "the rest": 1}, "shares_within_0.3_eV_of_the_conduction_band_bottom_percent": {"Co 3d": 92, "O 2p": 3, "Ni 3d": 2, "Ca 3d": 1, "the rest": 1}, "shares_of_the_highest_filled_state_percent": {"Co 3d": 77, "O 2p": 21, "Si 3p": 1, "Ni 3d": 1, "the rest": 1}, "shares_of_the_lowest_empty_state_percent": {"Co 3d": 93, "O 2p": 3, "Ca 3d": 2, "Ni 3d": 1, "the rest": 1}}, "structure": {"cell": {"a": 9.801, "b": 8.915, "c": 5.249, "beta": 105.81}, "sites": [["Ca", "2a", 0, 0, 0], ["Ca", "2b", 0, 0.4039, 0.5], ["Ni", "2a", 0, 0.6106, 0], ["Co", "2b", 0, 0.7936, 0.5], ["Si", "4c", 0.2131, 0.1092, 0.521], ["Si", "4c", 0.2124, 0.295, 0.0194], ["O", "4c", 0.1167, 0.6134, 0.3915], ["O", "4c", 0.1174, 0.7893, 0.8982], ["O", "4c", 0.1386, 0.4524, 0.9284], ["O", "4c", 0.1398, 0.952, 0.4283], ["O", "4c", 0.1482, 0.1832, 0.755], ["O", "4c", 0.1498, 0.2208, 0.2561]], "relaxed_in": "r²SCAN+U (U = 2.4 eV on Ni and 2.3 eV on Co)", "starting_structure": "a calculated one from the Materials Project"}, "ground_state": {"method": "r²SCAN+U", "program": "our DFT code", "energy_above_hull_meV_per_atom": 0, "magnetic_order": "antiferromagnetic"}, "notes_on_the_results": {"notes": ["The remaining notes are on the crystal's structure and ground state.", "The electrons with a U may settle in several states, and this is the lowest that a search found in this cell."]}, "run_times": {"this_property": ["Our DFT code, r²SCAN+U single point with density of states, 2 runs (40 atoms, 45 k-points, 462-point k-mesh for the density of states, spin-polarised): 6.3 to 9.0 min each on 16 vCPUs (AMD EPYC).", "Of these, the runs added for the analysis of the shells (methods run: r²SCAN+U) used 1.7 vCPU-hours.", "Of these, the runs added for the analysis of the band edges (methods run: r²SCAN+U) used 2.4 vCPU-hours.", "A calculation may also rest on runs that weren't added for it."]}}